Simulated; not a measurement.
{"material": "amorphous Bi₄₆Ga₄₀Te₁₄ oxide", "nominal_atomic_percent": {"Bi": 17.9, "Ga": 15.56, "O": 61.09, "Te": 5.45}, "how_its_cells_were_made": "The learned potential PET-MAD-S 1.6 cooled 6 melts of about 101 atoms (starting temperature 3500 to 4000 K) at 77 to 89 K/ps, with its pressure corrected to DFT's, to 45% of their starting temperature, and then to 300 K in a few ps. VASP, in r²SCAN+rVV10 without spin, then relaxed each glass's atoms and volume at 0 K. Springs kept the hot anions from pairing. So fast a quench leaves more disorder than a real glass has, and the composition may really crystallise or unmix.", "cell": "Number 1 of 6. One cell's values scatter about the glass's.", "atoms_in_the_cell": {"Bi": 18, "Ga": 16, "O": 61, "Te": 5}, "structure": {"method": "A learned potential's quench, last relaxed in r²SCAN+rVV10 by our DFT code.", "cubic_cell_side_angstrom": 11.778, "positions_angstrom": {"Bi": [[4.35, 5.14, 6.97], [9.85, 11.47, 10.95], [4.46, 11.71, 9.57], [6.34, 2.5, 4.28], [6.68, 7.46, 9.47], [3.01, 1.3, 5.67], [1.41, 8.05, 6.07], [1.18, 9.27, 1.08], [4.03, 1.24, 1.47], [9.68, 6.64, 3.85], [7.73, 2.9, 1.06], [0.61, 3.87, 6.53], [3.5, 5.94, 11.55], [7.03, 10.77, 3.95], [4.89, 9.25, 0.75], [0.59, 6.62, 9.27], [11.57, 3.88, 2.43], [9.64, 1.51, 4.54]], "Ga": [[11.37, 2.98, 9.89], [0.8, 1.09, 0.19], [8.21, 8.84, 6.08], [5.09, 8.53, 6.47], [1.21, 10.16, 9.89], [7.88, 4.52, 6.25], [9.19, 4.61, 9.39], [5.97, 4.36, 9.84], [10.7, 9.59, 4.53], [8.72, 0.26, 7.26], [9.21, 6.87, 7.73], [3.51, 3.85, 3.13], [10.73, 9.62, 7.78], [5.83, 2.26, 7.55], [8.31, 1.88, 9.59], [3.33, 8.28, 9.24]], "O": [[5.91, 5.73, 8.55], [1.69, 8.39, 8.16], [7.59, 7.86, 7.58], [4.2, 7.98, 11.02], [8.35, 1.29, 11.4], [4.92, 8.48, 8.28], [8.92, 0.06, 9.17], [6.46, 9.38, 5.55], [0.93, 3.21, 8.57], [1.29, 2.71, 11.04], [4.87, 6.85, 5.74], [7.29, 1.45, 2.65], [5.5, 5.41, 11.24], [4.9, 1.18, 6.47], [4.63, 4.61, 4.64], [9.76, 2.81, 8.94], [6.59, 4.34, 3.01], [9.09, 10.17, 7.07], [4.4, 11.22, 4.03], [10.89, 4.77, 10.18], [2.54, 7.64, 1.46], [11.4, 10.6, 9.15], [11.66, 9.55, 6.17], [0.62, 5.87, 1.7], [8.27, 3.15, 5.12], [10.9, 4.97, 4.17], [3.02, 10.16, 9.53], [9.5, 7.42, 5.86], [10.67, 7.84, 8.33], [2.67, 3.31, 6.37], [1.16, 8.52, 10.84], [11.26, 8.04, 3.72], [7.76, 0.34, 5.33], [3.49, 9.29, 5.83], [10.13, 1.12, 6.48], [5.34, 10.8, 11.31], [6.16, 3.88, 6.67], [9.17, 5.02, 7.41], [8.79, 9.49, 4.34], [9.48, 3.6, 1.81], [8.58, 6.38, 9.55], [3.66, 1.39, 11.0], [3.71, 5.7, 2.42], [1.82, 4.47, 3.62], [3.16, 10.19, 1.55], [1.76, 9.64, 3.93], [3.71, 2.1, 3.83], [2.66, 1.13, 8.68], [5.05, 2.96, 9.05], [7.34, 5.91, 5.13], [11.11, 1.32, 10.79], [1.94, 1.47, 1.66], [10.92, 11.28, 3.94], [11.35, 0.68, 1.64], [0.96, 5.87, 7.14], [1.17, 11.12, 11.49], [7.65, 3.67, 10.08], [0.28, 2.0, 4.08], [2.94, 6.4, 9.43], [7.39, 1.47, 7.97], [4.17, 3.28, 1.48]], "Te": [[0.71, 0.42, 3.13], [3.6, 9.54, 3.85], [1.96, 6.39, 2.92], [2.68, 2.71, 9.69], [5.86, 5.88, 3.9]]}}, "density": {"method": "The volume that VASP's r²SCAN+rVV10 gave after the learned potential's quench.", "known_error": "It was 4% from the measured density (root mean square) in 45 oxide glasses and dense films.", "g_per_cm3": 6.6}, "thermal_conductivity": {"method": "Calculated by the harmonic theory of Allen and Feldman, in r²SCAN+rVV10 without spin, by our plane-wave PAW DFT code. That relaxed the cell's atoms again at its volume, to 0.003 eV/Å, and found its force constants by perturbation theory, at 500 eV and Γ. They were interpolated to 4×4×4 wavevectors, with the long-ranged forces of the Born charges. A mode's diffusivity sums its couplings to the others by the heat flux, and we gave that sum's delta function a Gaussian's standard deviation of 0.9 meV, which is four spacings of the lower half of the modes. The modes have Bose–Einstein statistics, and the structure is frozen at every temperature. Anharmonicity, the long free paths of sound waves, any electrons' heat and a film's interfaces are left out.", "known_error": "It usually reads low, and it failed its check on films. For about 55 bulk oxide glasses at room temperature, it gave a median 0.8 of the measured value, and 0.65 to 1.1 for eight in ten. About a quarter of those were measured as diffusivities, which we multiplied by our own heat capacities. For 19 oxide and nitride films the median was 0.8 too, but that range was 0.5 to 1.6, and it predicted the changes between one laboratory's films no better than assuming none. In–Zn and In–Ga–Zn oxides read 0.45 to 0.75, and no oxide of Hf or Zr could be checked. Other temperatures are nearly unchecked, and the cold values can be much lower still, as Si₃N₄'s was at 100 K.", "at_300_k_w_per_m_k": 0.464, "along_x_y_and_z_at_300_k_w_per_m_k": [0.448, 0.514, 0.431], "by_temperature_w_per_m_k": {"100 K": 0.265, "150 K": 0.342, "200 K": 0.397, "250 K": 0.436, "300 K": 0.464, "400 K": 0.499, "500 K": 0.518, "600 K": 0.53}}, "dielectric_response": {"method": "Perturbation theory in r²SCAN+rVV10 by our DFT code, on a shifted 2×2×2 mesh, with the ions' part from the harmonic modes at Γ. One soft mode can dominate that part in a cell.", "known_error": "These weren't themselves checked against measurements. In 356 oxide cells both constants were a median 2% above those of a method in VASP, whose static constant erred by about 25% against measured oxides. That one was 1.6 to 1.8 times too high for five of nine films with much La or Zr, and only 0.4 to 0.6 of the four highest measured constants, those of Nb₂O₅, SrTa₂O₆, LaLuO₃ and a bismuth borate.", "electronic_dielectric_constant": 4.2, "static_dielectric_constant": 19.1, "mean_born_charges_e": {"Bi": 3.72, "Ga": 2.99, "O": -2.19, "Te": 3.69}}, "run_times": ["r²SCAN+rVV10 relaxation, perturbation theory with a field and Allen–Feldman sums in our DFT code (100 atoms): 922 s on 16 vCPUs (AMD EPYC)."]}